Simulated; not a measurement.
{"material": "amorphous Al₇₂B₂₈ oxide", "family": "silicate glasses and oxynitrides", "design": {"base": "Al", "second": "B", "second_percent": 28, "third": null, "third_percent": 0, "fourth": null, "fourth_percent": 0, "nitrogen": 0}, "nominal_atomic_percent": {"Al": 28.8, "B": 11.2, "O": 60.0}, "method": "One cell of this glass, which learned potentials quenched from the melt and DFT then relaxed. One cell's values scatter about the glass's. Springs kept the hot anions from pairing. So fast a quench leaves more disorder than a real glass has, and the composition may really crystallise or unmix. VASP then calculated the cells in r²SCAN+rVV10 at one k-point, without spin. A cell counts as relaxed if no force is over 0.15 eV/Å. A learned potential proposes how the ions follow a strain or a field, and directions in which it slides are pinned. That can leave one cell's modulus a fifth too high. The moduli are Voigt's averages, an upper bound. Neighbours are counted within 1.32 times the cation's usual distance to its three nearest anions, and their means are over the cations. The mean bond length averages each kind of bond's median. The formation energy is from the elements' crystals and molecules, whose runs had their own cutoff and k-meshes, with no correction. The electrons' responses are plain r²SCAN's. The spectrum is of independent electrons on a finer mesh, with the empty bands raised by HSE06's shift. Tauc's line is fitted where α is 30,000 to 200,000 per cm, and no gap is given where it ends well below the cells' lowest transitions. The index is at 633 nm, from ε∞ in a finite field, with that spectrum's dispersion.", "check_against_measurements": {"summary": "Against measurements on dense films and bulk glasses of oxides and oxynitrides, this method's mean error, and its root-mean-square error in a change, were: density 1% low and 5% (45 cases); Young's modulus 18% low and 21% (29 cases); index 1% high and 3% (34 cases); dielectric constant κ 3% low and 37% (76 cases); Tauc gap 13% low and 23% (31 cases, and 1 with no value). Over amorphous materials of all sorts, they were 1% high and 2% for 50 bond lengths, and 1% high and 13% for 53 coordination numbers. No formation energy or thermal conductivity was compared.", "properties": {"density": {"bar": "met", "least_change_taken_as_resolved": "12%"}, "Young's modulus": {"bar": "missed, with an error in a change of 21% (23% among films), against a bar of 11% and 64% for predicting no change", "least_change_taken_as_resolved": "26%"}, "refractive index": {"bar": "missed, with an error in a change of 4.1% among films, against a bar of 3.5% and 19% for predicting no change", "least_change_taken_as_resolved": "7%"}, "dielectric constant κ": {"bar": "missed, with an error in a change of 37% (45% among films), against a bar of 15% and 90% for predicting no change", "least_change_taken_as_resolved": "45%"}, "Tauc gap": {"bar": "missed, with an error in a change of 23%, against a bar of 9% and 39% for predicting no change", "least_change_taken_as_resolved": "26%"}, "mean bond length": {"bar": "missed, with an error in a change of 2.7% among films, against a bar of 2% and 22% for predicting no change", "least_change_taken_as_resolved": "4%"}, "mean coordination number": {"bar": "missed, with an error in a change of 13% (15% among films), against a bar of 10% and 69% for predicting no change", "least_change_taken_as_resolved": "17%"}}}, "atoms_in_the_cell": {"Al": 29, "B": 11, "O": 60}, "density_g_per_cm3": 2.878, "youngs_modulus_gpa": 148.149, "mean_coordination": 4.225, "mean_bond_length_angstrom": 1.715, "formation_energy_ev_per_atom": -3.04, "bulk_modulus_gpa": 107.1, "shear_modulus_gpa": 58.352, "failures": [], "structure_from_the_learned_potential": {"cubic_cell_side_angstrom": 10.247, "positions_angstrom": {"Al": [[4.134, 0.709, 7.223], [3.378, 8.521, 9.1], [8.471, 9.18, 1.524], [7.833, 2.159, 3.578], [1.231, 8.465, 0.932], [7.794, 6.829, 4.528], [10.081, 3.114, 5.04], [1.598, 6.77, 8.253], [3.392, 3.839, 8.265], [5.694, 10.191, 10.192], [8.231, 3.612, 0.86], [7.608, 3.266, 8.174], [5.689, 2.863, 0.706], [4.026, 8.508, 1.915], [6.808, 0.255, 7.682], [1.705, 9.61, 6.974], [9.771, 1.575, 7.869], [9.269, 6.351, 1.847], [0.096, 6.206, 4.955], [9.402, 8.567, 6.959], [5.656, 0.479, 2.551], [0.479, 4.135, 7.559], [2.799, 0.443, 4.119], [8.829, 5.924, 9.089], [2.291, 6.03, 2.35], [6.361, 5.777, 7.235], [4.722, 3.579, 5.961], [6.76, 9.696, 5.169], [5.297, 4.958, 3.202]], "B": [[2.985, 5.695, 4.698], [7.026, 4.096, 5.378], [10.059, 0.387, 3.579], [3.565, 6.111, 7.019], [0.191, 0.468, 0.261], [0.613, 3.869, 1.504], [1.316, 2.631, 9.853], [4.021, 4.613, 0.65], [7.201, 8.08, 8.459], [6.534, 7.068, 2.293], [2.515, 3.163, 4.373]], "O": [[9.474, 1.603, 4.051], [4.958, 4.217, 1.636], [4.689, 5.082, 7.223], [5.752, 3.882, 4.527], [6.736, 9.878, 1.426], [7.497, 5.095, 8.33], [1.021, 7.94, 7.014], [6.237, 7.4, 7.831], [3.504, 7.18, 7.979], [2.419, 7.808, 2.064], [1.78, 3.244, 8.733], [3.12, 5.543, 0.799], [9.203, 6.126, 3.583], [9.169, 0.08, 0.309], [2.958, 9.958, 8.208], [0.4, 2.454, 6.592], [6.532, 3.461, 6.628], [1.682, 6.12, 4.185], [5.579, 0.145, 6.319], [1.613, 3.159, 0.826], [6.716, 5.939, 3.102], [5.285, 7.369, 1.965], [0.732, 5.227, 1.796], [7.891, 9.51, 6.545], [8.554, 7.642, 8.47], [7.986, 1.532, 7.812], [4.313, 3.815, 9.79], [1.269, 10.187, 0.861], [0.486, 1.541, 9.583], [2.865, 0.076, 5.844], [9.192, 7.397, 5.634], [4.309, 9.05, 0.218], [9.694, 3.214, 1.657], [5.369, 0.852, 8.678], [6.761, 8.216, 4.334], [3.527, 6.511, 5.693], [1.127, 0.136, 3.767], [6.667, 0.86, 3.956], [8.562, 5.351, 0.523], [7.145, 2.867, 2.099], [3.914, 2.533, 7.136], [0.219, 5.712, 8.558], [7.125, 5.545, 5.643], [6.926, 9.272, 9.075], [3.725, 5.671, 3.425], [9.37, 3.392, 8.498], [2.412, 5.233, 7.528], [5.035, 1.328, 1.106], [0.056, 10.151, 7.378], [1.828, 7.859, 9.652], [3.122, 4.2, 5.15], [3.357, 2.123, 4.128], [8.153, 3.457, 4.773], [1.251, 3.289, 3.962], [9.162, 9.795, 3.024], [9.924, 7.832, 1.187], [7.708, 7.523, 1.775], [10.241, 4.763, 5.929], [7.055, 3.07, 9.882], [4.13, 9.88, 3.071]]}}, "structure_relaxed_by_dft": {"cubic_cell_side_angstrom": 10.24, "positions_angstrom": {"Al": [[4.126, 0.714, 7.223], [3.375, 8.516, 9.094], [8.459, 9.171, 1.517], [7.839, 2.144, 3.587], [1.233, 8.47, 0.929], [7.784, 6.82, 4.532], [10.087, 3.113, 5.032], [1.589, 6.77, 8.246], [3.385, 3.843, 8.247], [5.685, 10.187, 10.191], [8.209, 3.608, 0.895], [7.606, 3.264, 8.179], [5.664, 2.858, 0.678], [4.03, 8.501, 1.916], [6.801, 0.261, 7.686], [1.701, 9.612, 6.959], [9.77, 1.585, 7.855], [9.273, 6.345, 1.847], [0.096, 6.218, 4.952], [9.393, 8.561, 6.962], [5.662, 0.495, 2.554], [0.492, 4.144, 7.543], [2.81, 0.438, 4.111], [8.822, 5.918, 9.091], [2.292, 6.033, 2.342], [6.354, 5.765, 7.238], [4.717, 3.568, 5.954], [6.743, 9.684, 5.178], [5.299, 4.941, 3.188]], "B": [[2.985, 5.698, 4.688], [7.031, 4.088, 5.38], [10.065, 0.377, 3.573], [3.567, 6.116, 7.01], [0.181, 0.472, 0.253], [0.615, 3.857, 1.528], [1.316, 2.635, 9.855], [4.02, 4.618, 0.635], [7.19, 8.075, 8.451], [6.529, 7.059, 2.286], [2.517, 3.164, 4.359]], "O": [[9.48, 1.594, 4.056], [4.966, 4.222, 1.617], [4.683, 5.067, 7.219], [5.75, 3.881, 4.527], [6.729, 9.872, 1.429], [7.481, 5.093, 8.344], [1.019, 7.94, 7.004], [6.228, 7.39, 7.82], [3.505, 7.173, 7.982], [2.421, 7.809, 2.056], [1.78, 3.259, 8.738], [3.113, 5.546, 0.782], [9.197, 6.127, 3.581], [9.152, 0.068, 0.295], [2.954, 9.951, 8.2], [0.426, 2.453, 6.579], [6.531, 3.453, 6.636], [1.681, 6.138, 4.183], [5.572, 0.156, 6.323], [1.617, 3.148, 0.845], [6.714, 5.931, 3.108], [5.277, 7.35, 1.952], [0.733, 5.224, 1.806], [7.869, 9.49, 6.558], [8.548, 7.636, 8.468], [7.984, 1.53, 7.818], [4.311, 3.805, 9.77], [1.266, 10.191, 0.855], [0.474, 1.554, 9.575], [2.87, 0.082, 5.837], [9.18, 7.397, 5.633], [4.304, 9.043, 0.22], [9.682, 3.205, 1.67], [5.361, 0.865, 8.681], [6.747, 8.204, 4.338], [3.543, 6.515, 5.682], [1.143, 0.126, 3.755], [6.669, 0.851, 3.968], [8.563, 5.337, 0.533], [7.128, 2.85, 2.118], [3.9, 2.528, 7.126], [0.217, 5.711, 8.554], [7.131, 5.539, 5.651], [6.902, 9.265, 9.075], [3.721, 5.647, 3.412], [9.37, 3.4, 8.46], [2.4, 5.235, 7.513], [5.022, 1.327, 1.108], [0.052, 10.149, 7.369], [1.818, 7.864, 9.639], [3.113, 4.198, 5.152], [3.364, 2.122, 4.113], [8.16, 3.447, 4.777], [1.252, 3.292, 3.934], [9.163, 9.781, 3.01], [9.923, 7.827, 1.186], [7.705, 7.514, 1.765], [0.003, 4.767, 5.916], [7.059, 3.066, 9.889], [4.138, 9.876, 3.07]]}}, "run_times": ["melt and quench on the learned potential PET-MAD-S 1.6 (with VASP's single points, to correct its pressure), 6 runs (100 atoms): 3,106 to 6,764 s each on 4 vCPUs (AMD EPYC, Intel Xeon).", "r²SCAN+rVV10 relaxation in VASP, 6 runs (100 atoms): 218 to 382 s each on 16 vCPUs (AMD EPYC, Intel Xeon).", "r²SCAN response to a field in VASP, 4 runs (100 atoms): 616 to 1,079 s each on 16 vCPUs (AMD EPYC, Intel Xeon).", "r²SCAN+rVV10 force constants in VASP, 4 runs (100 atoms): 369 to 625 s each on 16 vCPUs (AMD EPYC).", "r²SCAN+rVV10 elastic constants in VASP, 6 runs (100 atoms): 574 to 1,005 s each on 16 vCPUs (AMD EPYC, Intel Xeon).", "HSE06 levels in VASP, 4 runs (100 atoms): 90 to 118 s each on 16 vCPUs (AMD EPYC, Intel Xeon).", "r²SCAN optical spectrum in VASP, 4 runs (100 atoms): 286 to 770 s each on 16 vCPUs (AMD EPYC, Intel Xeon)."]}